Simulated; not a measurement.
{"formula": "(H3O)Nd(SO4)2", "space_group": "P2_1/c", "property": "lattice thermal conductivity", "of": {"temperature_K": 600}, "method": {"name": "the phonons' Boltzmann equation with three-phonon, four-phonon and isotope scattering, and wave-like tunnelling between branches, on forces from r²SCAN+rVV10", "program": "Our DFT code, phono3py 4.13 and FourPhonon 1.3, with our own scripts for the force constants", "known_error": "In our tests near 300 K, some in PBEsol, crystals that were too anharmonic for this method or had imaginary modes came out at 0.3 to 4 times the measured value."}, "notes": ["Wavevectors q are in the reciprocal axes of the conventional cell.", "Our tests of these vibrations against measurement had no crystal with a partly filled 4f shell in the core.", "The remaining notes are on the crystal's structure and ground state.", "The crystal lies 7 meV per atom above another structure of this formula, one from Alexandria in space group P2_1/c too but with its atoms arranged differently.", "A real form can lie above another if it is made at high pressure or temperature. DFT can also misrank two forms, as r²SCAN puts rutile above anatase, and hcp Co above bcc.", "Nd is calculated as trivalent, with its 4f electrons held in the core, so their moment and levels are left out. Its PAW file is pslibrary's, regenerated with an added f projector that was set by agreement with VASP.", "The gap in r²SCAN+rVV10 is usually too narrow, but the 4f levels that are left out, above all Pr's and Tb's, can really lie inside a wide gap, and make the real one narrower still."], "caution": "Some of these results are doubtful; see the notes after them.", "structure": {"cell": {"a": 8.597, "b": 6.967, "c": 10.619, "beta": 90.96}, "sites": [["Nd", "4e", 0.0586, 0.1688, 0.3456], ["H", "4e", 0.3525, 0.5304, 0.6601], ["H", "4e", 0.4105, 0.7443, 0.1297], ["H", "4e", 0.4667, 0.071, 0.8672], ["S", "4e", 0.1917, 0.6646, 0.3913], ["S", "4e", 0.2774, 0.3502, 0.0825], ["O", "4e", 0.1005, 0.5093, 0.323], ["O", "4e", 0.1326, 0.6781, 0.5199], ["O", "4e", 0.115, 0.0704, 0.5627], ["O", "4e", 0.1512, 0.6619, 0.8129], ["O", "4e", 0.2645, 0.1949, 0.1791], ["O", "4e", 0.3112, 0.2653, 0.9582], ["O", "4e", 0.3568, 0.6291, 0.392], ["O", "4e", 0.3836, 0, 0.6211], ["O", "4e", 0.4362, 0.628, 0.6662]], "relaxed_in": "r²SCAN+rVV10", "starting_structure": "a measured one from the Crystallography Open Database"}, "values": {"conductivity_W_per_m_K": null}, "ground_state": {"method": "r²SCAN+rVV10", "program": "our DFT code", "energy_above_hull_meV_per_atom": 7, "magnetic_order_without_4f_moments": "none"}, "notes_on_the_results": {"notes": ["The conductivity isn't settled, since at 600 K the calculated widths of its phonons are on average 69.9% of their frequencies, counting none as over 100%, and we trust this perturbation theory only up to 8%. Without four-phonon scattering, whose calculated rates are unsure once they are so high, the mean width would be 12.4%. The fitted force constants give no imaginary phonon.", "Much of the heat would pass by tunnelling between modes, which this method overestimates in a crystal of weakly bound layers, chains or molecules. The solution itself came to 1.76 W/(m K), as a mean over directions. That and the figures below may be far off, and count as no values. In our tests, crystals that were too anharmonic mostly came out at 0.4 to 0.9 times their measured conductivities, but CuI at 4 times. The force constants were fitted to the forces in 70 randomly displaced supercells, with Born charges found by perturbation theory in our DFT code with r²SCAN.", "By direction, the solution came to 1.90 W/(m K) along a, 2.21 along b and 1.18 along c. The lowest isn't settled, since much of it is tunnelling between modes, which this method overestimates across weakly bound layers or chains.", "The heat capacity is 3.04 MJ/(m³ K). In displacements as large as classical thermal motion's, the cubic forces are 19% of the harmonic ones. The strongest bonds set that figure, which says little of a loosely held atom. Over all the modes, most of which carry little heat, the phonons' widths are on average 69.9% of their frequencies, and would be 12.4% without four-phonon scattering. Four-phonon collisions make 76% of the scattering of those that carry the heat.", "Half of the heat is carried by phonons below 60 cm⁻¹, and nine tenths below 1159, in a spectrum that reaches 3310 and whose widest gap runs from 1651 to 3206. Half is carried by free paths of over 0.26 nm, in modes that hold 0.60% of the heat capacity. Half is carried by phonons that are faster than 2.5 km/s, and half by those that live longer than 0.14 ps. These medians follow whichever modes still carry the heat, so more scattering can raise them.", "By frequency, in steps of 200 cm⁻¹ from zero, the shares of the heat are 62, 3, 2, 2, 2 and 26%, with 4% above 1200. By branch, counted from the lowest at each wavevector, the first 6 carry 14, 21, 14, 2, 2 and 1%, and the other 174 together 46%.", "These are the 8 modes with the largest shares of the heat on this mesh of 75 wavevectors, each with its number of equivalent wavevectors, its frequency, speed and lifetime, and their joint share: branch 1 at q = (0, 0, 1/3), ×2, 28 cm⁻¹, 2.6 km/s, 0.99 ps, 9.1%; branch 2 at q = (0, 0, 1/3), ×2, 28 cm⁻¹, 2.9 km/s, 0.62 ps, 7.1%; branch 3 at q = (0, 1/5, 0), ×2, 58 cm⁻¹, 5.3 km/s, 0.17 ps, 5.5%; branch 3 at q = (1/5, 0, 0), ×2, 31 cm⁻¹, 3.9 km/s, 0.24 ps, 3.0%; branch 2 at q = (1/5, 0, 0), ×2, 19 cm⁻¹, 2.8 km/s, 0.40 ps, 2.6%; branch 1 at q = (1/5, 0, −1/3), ×2, 30 cm⁻¹, 2.6 km/s, 0.37 ps, 2.5%; branch 3 at q = (0, 0, 1/3), ×2, 48 cm⁻¹, 3.7 km/s, 0.13 ps, 2.3%; branch 2 at q = (1/5, 1/5, 0), ×4, 34 cm⁻¹, 2.7 km/s, 0.14 ps, 1.8%. The modes nearest Γ also stand for the longer waves that the mesh misses, so their shares, and those of the lowest frequencies, depend on the mesh. The four-phonon rates are sampled at random, so the lifetime and share of a mode that is scattered mostly that way can be far off.", "It would be 12% higher without four-phonon scattering, the same with one isotope of each element, and the same by relaxation times, which treat every collision as resisting the flow. Tunnelling between modes gives 98% of it, or 1.7 W/(m K), which is left out of the shares of the heat above. In grains of 100 nm, whose walls scatter every phonon, it is 1.76 W/(m K), or 100% as much. That includes 1.7 W/(m K) of tunnelling, which was calculated again with the walls' scattering added to the modes' widths. Of the heat in those grains, tunnelling aside, half is carried below 61 cm⁻¹ and nine tenths below 1159, and the lowest three branches carry 49%. Tunnelling isn't calculated again for the mean values without four-phonon scattering and with one isotope of each element, but is held at 1.7 W/(m K).", "By the fitted force constants, the lowest optical mode at Γ is 69 cm⁻¹, with 57% of its kinetic energy on Nd and 34% on O; and the lowest mode of the waves that double the cell, at q = (1/2, 0, 0), is 27 cm⁻¹, moving the atoms mostly along b, with 49% of its kinetic energy on Nd, 35% on O and 15% on S. Under 40 cm⁻¹ the fit can be off by tens of cm⁻¹, and can hide a weak instability. A mode can be low because its atoms are heavy, so these shares needn't show which atom is held most loosely.", "At 600 K its phonons are strongly damped. Heat then also shifts their frequencies, which is left out, and can change the value by a third or more. The widths and the four-phonon share may be too high, and the conductivity too low, since the crystal has stiff bonds, with phonons up to 3310 cm⁻¹, and where such bonds swing, as in a molecular ion, this method can overstate four-phonon scattering. The 4f levels of Nd, which scatter phonons and hold heat in a real crystal, are left out. Hydrogen's zero-point motion is large, and its effect on the force constants is left out. In our test, r²SCAN gave LiH 1.5 times its measured conductivity, and NaH 3 times a pressed pellet's.", "A separate calculation of its harmonic spectrum, by frozen waves, found no imaginary mode at its own wavevectors.", "The remaining notes are on the crystal's structure and ground state.", "Its volume ends 7% smaller than in the measured structure from which it began. The calculation leaves out thermal and zero-point expansion.", "Started from a learned potential's guess instead, DFT relaxes the crystal into another form, with space group P2_1/c and 10.50 Å³ per atom, which is 12 meV per atom lower, and which the energy above the hull doesn't count."]}, "run_times": {"this_property": ["Drawing of randomly displaced supercells: 13 s on 4 vCPUs (AMD EPYC).", "Our DFT code, r²SCAN+rVV10 single point, 74 runs: from 12 s (180 atoms, 2 k-points) to 2.3 min (300 atoms, 4 k-points) on 16 vCPUs, summing to 59 min.", "Our DFT code, r²SCAN DFPT permittivity and Born charges with their ground state (60 atoms, 18 k-points): 7.5 min on 16 vCPUs (Intel Xeon).", "phono3py and FourPhonon, phonon Boltzmann transport with three-phonon scattering and randomly sampled four-phonon processes, after a fit of force constants to given forces (60 atoms, 75 three-phonon q-points): 25 min on 32 vCPUs (AMD EPYC).", "Together these used 31 vCPU-hours."]}}